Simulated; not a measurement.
{"formula": "Na2MgSnSe4", "space_group": "C2", "property": "orbital make-up of the electronic states", "method": {"name": "r²SCAN+rVV10, with Löwdin's projections of the states", "program": "our DFT code", "known_error": "In our tests on 61 crystals, our DFT code and VASP agreed within 0.05 eV on a centre and 1 point on a share nine times in ten, but another choice of orbitals often changes a share by 10 to 60% of itself, and typically moves a centre by 0.1 eV, or by 0.3 for an early metal's d and 0.7 for a metal's p."}, "notes": ["Our DFT code projects the states on free atoms' orbitals, made orthogonal by Löwdin's method, and our own script averages over energy, so counts and shares are approximate.", "A shell's centre is the mean energy of the middle 80% of its filled states, over all its element's atoms, and its marks are the means around their 10% and 90% points. Its count includes its share of the bonds, so a formally empty shell has one too.", "Energies are from the valence-band top, and states are counted down to −17 eV. A shell may have gaps between its marks, so its centre is a mean and needn't be a level. Weight in a distant band can pull a mark far out, and the centre too.", "The shares of the highest filled and the lowest empty state are means over any states that are degenerate with them. Those within 0.3 eV can differ, since a flatter band nearby can outweigh that state.", "The rest of the states lies in shells that aren't named, such as most elements' outer s, or in no orbital, as between the atoms. At the lowest empty state it is so large that the named shells are a poor description. Most metals' empty p shells aren't projected on, so their neighbours' counts and shares take in part of that weight.", "These states are calculated without spin–orbit coupling, which would split Se 4p and Sn 5p.", "The remaining notes are on the crystal's structure and ground state.", "The gap in r²SCAN+rVV10 is typically 20 to 30% too narrow, by our tests."], "caution": "The crystal's structure or ground state is in some doubt; see the notes after the results.", "values": {"filled_shells": {"Sn 5s": {"electrons_per_atom": 1.2, "centre_eV": -7.56, "lower_mark_eV": -12.7, "upper_mark_eV": -5.8}, "Sn 5p": {"electrons_per_atom": 2.1, "centre_eV": null, "lower_mark_eV": null, "upper_mark_eV": -1.7}, "Se 4p": {"electrons_per_atom": 5.0, "centre_eV": -1.54, "lower_mark_eV": -3.7, "upper_mark_eV": -0.4}}, "shares_within_0.3_eV_of_the_valence_band_top_percent": {"Se 4p": 97, "the rest": 2}, "shares_within_0.3_eV_of_the_conduction_band_bottom_percent": {"Se 4p": 50, "Sn 5s": 26, "Sn 5p": 8, "the rest": 17}, "shares_of_the_highest_filled_state_percent": {"Se 4p": 98, "the rest": 2}, "shares_of_the_lowest_empty_state_percent": {"Se 4p": 39, "Sn 5s": 18, "Sn 5p": 3, "the rest": 40}}, "structure": {"cell": {"a": 8.811, "b": 8.779, "c": 6.945, "beta": 129.49}, "sites": [["Na", "2a", 0, 0, 0], ["Na", "2b", 0, 0.221, 0.5], ["Mg", "2a", 0, 0.4432, 0], ["Sn", "2b", 0, 0.6682, 0.5], ["Se", "4c", 0.2174, 0.501, 0.468], ["Se", "4c", 0.2267, 0.7781, 0.9395]], "relaxed_in": "r²SCAN+rVV10", "starting_structure": "a calculated one, made by putting other elements into a structure from the Materials Project or the Crystallography Open Database and relaxing it with the learned potential PET-OMat"}, "ground_state": {"method": "r²SCAN+rVV10", "program": "our DFT code", "energy_above_hull_meV_per_atom": 35, "magnetic_order": "none"}, "notes_on_the_results": {"notes": ["Part of Sn 5p lies far down, among the s bands, which pull its lower mark down to −11.9 eV, and can pull its centre too, which comes out at −4.79 eV, so neither is given as a value.", "The remaining notes are on the crystal's structure and ground state.", "The crystal's relaxation moved far from the starting structure.", "The crystal lies 35 meV per atom above another structure of this formula, one from our own calculations in space group P2/c."]}, "run_times": {"this_property": ["Our DFT code, r²SCAN+rVV10 single point with density of states (8 atoms, 5×5×5 k-mesh, 11×11×11 k-mesh for the density of states): 51 s on 16 vCPUs (Intel Xeon)."]}}